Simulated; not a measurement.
{"formula": "Ca2MnHfO6", "space_group": "P2_1/c", "property": "surface energy and band edges", "of": {"face": "(0 0 1)", "terminations": ["Ca2O2, with 2 O at 1.59 Å beneath it as cut", "2 O, with MnHf at 0.33 Å beneath it as cut"]}, "method": {"name": "r²SCAN+U (U = 1.7 eV on Mn) on a slab, with HSE06 for the band edges that are marked so", "program": "dft", "known_error": "Magnets with a gap are untested, and on ten faces of other crystals ionisation energies were on average 0.8 eV too low in r²SCAN and 0.4 eV off in HSE06, and up to 1.7 and 1.1 too low. No slab in those tests had a U."}, "notes": ["The slab was started in the crystal's magnetic order, and no other was tried at the face.", "The band edges are the crystal's own, and leave out the face's states in the gap, which either side may hold.", "The moments are sizes, for each element's outermost atoms, however deep those lie. Each is within a sphere whose radius is about 0.4 of its atom's shortest bond, so a change in that bond at the face changes the value by that alone.", "The cut breaks 20.1 Ca–O (2.37 to 2.73 Å), 3.4 Hf–O (2.06 Å) and 3.4 Mn–O (1.91 Å) bonds per nm², for the two new faces together.", "The slab's two sides differ, so its energy and stress are their means, and any pair of numbers is in the order of the terminations.", "With a U, the d or f electrons at a face may have several states, and no other was sought.", "The slab is bare and stoichiometric. A learned potential (PET-OMat) chose its cut and starting positions, from which r²SCAN+U relaxed it, with its middle held. A reconstruction may have been missed.", "The values leave out spin–orbit coupling.", "The remaining notes are on the crystal's structure and ground state.", "In our tests on oxides, the gap in r²SCAN with a U missed measured ones by 0.5 eV on average, and was about as often too wide as too narrow.", "r²SCAN+U can choose the wrong magnetic order, or give one to a crystal that really has none."], "caution": "The crystal's structure or ground state is in some doubt; see the notes after the results.", "structure": {"cell": {"a": 5.414, "b": 5.51, "c": 9.392, "beta": 124.86}, "sites": [["Ca", "4e", 0.2388, 0.0438, 0.7489], ["Mn", "2a", 0, 0, 0], ["Hf", "2d", 0.5, 0, 0.5], ["O", "4e", 0.1525, 0.2178, 0.4564], ["O", "4e", 0.2385, 0.6993, 0.4566], ["O", "4e", 0.3222, 0.0228, 0.2394]], "relaxed_in": "r²SCAN+U (U = 1.7 eV on Mn)", "starting_structure": "a calculated one from the Alexandria database", "slab": {"atoms": 60, "thickness_A": 23.1, "surface_cell": {"a": 5.41, "b": 5.51, "gamma": 90.0}}}, "values": {"mean_surface_energy_J_per_m2": 1.41, "ionisation_energy_eV": [4.76, 6.64], "electron_affinity_eV": [2.12, 4.0], "ionisation_energy_hse06_eV": [5.4, 7.25], "electron_affinity_hse06_eV": [1.69, 3.53], "filled_surface_states_above_valence_top_eV": 1.2, "empty_surface_states_below_conduction_bottom_eV": 0.19, "mean_tensile_surface_stress_averaged_over_directions_N_per_m": 1.0, "outer_atoms_move_out_from_slab_middle_A": [{"O": 0.02, "Ca": -0.18}, {"O": -0.11}], "moment_within_spheres_of_topmost_atoms_μB": [{"Mn": 2.58}, {"Mn": 2.46}], "their_moment_within_spheres_in_the_crystal_μB": [{"Mn": 2.6}, {"Mn": 2.6}]}, "ground_state": {"method": "r²SCAN+U", "program": "dft", "energy_above_hull_meV_per_atom": 5, "magnetic_order": "antiferromagnetic"}, "notes_on_the_results": {"notes": ["The remaining notes are on the crystal's structure and ground state.", "In rougher runs, whose k-points may differ, another magnetic order lies only 0.9 meV per Mn above the one that is given, and has a gap in r²SCAN+U that is about 0.3 eV wider."]}, "run_times": {"this_property": ["The learned potential PET-OMat, first guess at the structure, which DFT may not use (20 atoms): 7 s on 4 vCPUs (AMD EPYC).", "The learned potential PET-OMat, screening and relaxations of candidate slabs, 3 runs (at most 96 atoms): from 90 s (1 face) to 4.9 min (14 faces) on 16 vCPUs (Intel Xeon), summing to 8.0 min.", "r²SCAN+U single point, 13 runs (spin-polarised): from 13 s (20 atoms, 60 k-points) to 2.0 min (60 atoms, 16 k-points, cell with vacuum) on 16 vCPUs (Intel Xeon), summing to 13 min.", "r²SCAN+U relaxation in a fixed cell, 6 runs (9 k-points, spin-polarised, cell with vacuum): from 39 s (40 atoms, 5 steps) to 1.9 min (60 atoms, 7 steps) on 16 vCPUs (Intel Xeon), summing to 8.6 min.", "r²SCAN+U single point with band energies, 4 runs (spin-polarised): from 15 s (20 atoms, 36 k-points, bands at 1 k-point) to 4.9 min (60 atoms, 12 k-points, bands at 29 k-points, cell with vacuum) on 16 vCPUs (Intel Xeon), summing to 15 min.", "HSE06 single point with band energies (20 atoms, 36 k-points, bands at 5 k-points, spin-polarised): 97 s on 16 vCPUs (Intel Xeon).", "HSE06 single point, 3 runs (40 atoms, spin-polarised, cell with vacuum): from 2.4 min to 3.1 min (both of those: 6 k-points) on 16 vCPUs (Intel Xeon), summing to 8.2 min.", "Together these used 14 vCPU-hours.", "These runs were for 3 cuts of its faces together."]}}